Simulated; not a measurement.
{"formula": "K4BeP2", "space_group": "R-3m", "property": "point defect", "of": {"defect": "P vacancy"}, "method": {"name": "r²SCAN+rVV10 supercell at one k-point, searched from several starting structures in PBEsol, corrected for its size, and set against HSE06's band edges", "program": "VASP 6.6.1, with our DFT code for the band edges and the permittivity, and pydefect 0.10.1 for the correction", "known_error": "Seven anion vacancies' levels were 0.6 eV from measured ones on average; formation energies were 0.5 eV off for Schottky and Frenkel pairs, nearly all in halides, and a like calculation of neutral oxygen vacancies was 0.8 eV off."}, "notes": ["Charges from +3 to −3 were calculated, in a supercell of 56 atoms whose images lie 11.1 Å apart. There, at one mean-value k-point, away from Γ, VASP relaxed 14 defect structures with PBEsol, and then, with r²SCAN+rVV10, the best at each charge that the defect held. A relaxation stops, often at its first step in the second functional, once it is predicted to gain under 4 meV more in the first or 8 meV in the second, and that gain is counted. One that runs out of steps may have up to 50 meV left. The size correction (after Kumagai and Oba) uses a static permittivity of 6.4 to 10.0 by axis.", "The remaining notes are on the crystal's structure and ground state.", "The gap in r²SCAN+rVV10 is typically 20 to 30% too narrow, by our tests."], "caution": "Some of these results are doubtful; see the notes after them.", "values": {"host_band_gap_eV": 1.89, "stable_charges": [1, 0], "further_charges_may_be_stable": true, "transition_levels": [{"charges": "+1/0", "above_valence_band_eV": null, "below_conduction_band_eV": null}], "formation_energy_with_fermi_level_at_valence_band_top_eV": {"+2": 0.57, "+1": 0.14, "0": null}, "formation_energy_with_fermi_level_in_mid_gap_eV": 1.08, "growth_for_these_energies": {"favours_the_defect": "most", "chemical_potentials_from_elements_at_0_K_eV": {"P": -1.8}, "in_equilibrium_with": ["elemental Be", "elemental K"]}, "opposite_growth": {"chemical_potentials_from_elements_at_0_K_eV": {"P": -0.81}, "in_equilibrium_with": ["solid KBeP from OQMD", "solid K₅P₄ (structure by analogy)"], "adds_to_formation_energy_eV": 0.99}}, "structure": {"cell": {"a": 5.529, "c": 25.056}, "sites": [["K", "6c", 0, 0, 0.2085], ["K", "6c", 0, 0, 0.3761], ["Be", "3a", 0, 0, 0], ["P", "6c", 0, 0, 0.0791]], "relaxed_in": "r²SCAN+rVV10", "starting_structure": "a measured one from the Crystallography Open Database"}, "ground_state": {"method": "r²SCAN+rVV10", "program": "our DFT code", "energy_above_hull_meV_per_atom": 0, "magnetic_order": "none"}, "notes_on_the_results": {"notes": ["Aligned by the mean electrostatic potential, HSE06's valence-band top lies 0.25 eV below r²SCAN+rVV10's, and its conduction-band bottom 0.12 eV above r²SCAN+rVV10's, whose gap is 1.51 eV with the supercell's settings. Unless it is said below, a deep level stays put while those edges move, so its depth changes by that edge's shift.", "The level (+1/0) isn't settled: at a charge of 0, the search for a trapped electron found only one that has at most a quarter of its orbital on any one atom, and whose depth this method can't give. Such a carrier can still be a small polaron that one atom shares with its neighbours. By r²SCAN or r²SCAN+rVV10, with the self-interaction taken out, most that we examined had over two thirds of their orbital on seven atoms. It isn't known whether the defect can turn negative.", "At a charge of +1, its nearest Be (at first 1.98 Å away) moves about 0.25 Å inwards.", "These further numbers aren't settled. A state at a charge of 0 isn't counted, since a carrier might trap itself more deeply. If it is counted, then by r²SCAN+rVV10's own states, at +2, +1, 0, −1, −2 and −3, (+1/0) lies 0.07 eV below the conduction-band bottom. At a charge of 0 the search for a trapped electron found one that is bound by 0.32 eV, but only 16% of it lies on its leading atom. The distortion that traps the electron costs 0.30 eV, so that its light would peak at 1.26 eV.", "These numbers aren't settled, and are only for information. With the Fermi level at the valence-band top, the formation energy came out at 1.94 eV or less at a charge of 0. A bound isn't a run's energy, but that of the next charge with a weakly bound carrier added.", "With the Fermi level at the valence-band top, the formation energy is 4.23 eV at a charge of −1, 7.08 eV at −2 and 10.76 eV at −3. By these runs those charges are never stable, and in a larger cell the defect may not keep them.", "At a charge of +2, where it isn't stable, the last carriers may be the band's own, which only so small a cell holds near the defect."]}, "run_times": {"this_property": ["Our DFT code, r²SCAN single point, 2 runs (7 atoms): 3 s (49 k-points) and 6 s (196 k-points) on 4 vCPUs (AMD EPYC).", "Our DFT code, r²SCAN single point with band energies, 2 runs (7 atoms, 49 k-points): 3 s (bands at 9 k-points) and 7 s (bands at 36 k-points) on 4 vCPUs (AMD EPYC).", "Our DFT code, HSE06 single point with band energies (7 atoms, 49 k-points, bands at 1 k-point): 20 s on 16 vCPUs (Intel Xeon).", "Our DFT code, r²SCAN single point with band energies (7 atoms, 108 k-points, bands at 4 k-points): 5 s on 4 vCPUs (Intel Xeon).", "Our DFT code, r²SCAN DFPT Γ-point phonons, permittivity and Born charges with their ground state (7 atoms, 108 k-points, further k-points of its own for the field's response): 24 s on 16 vCPUs (Intel Xeon).", "pydefect, finite-size charge corrections, 23 runs: 2 to 4 s each on 4 vCPUs, summing to 64 s.", "Its runs, timed or not, include those on the perfect crystal, and any on an element, but not those behind its hull of competing phases."]}}